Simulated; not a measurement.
{"formula": "NaTm(SO4)2", "space_group": "P2_1/m", "property": "orbital make-up of the electronic states", "method": {"name": "r²SCAN, with Löwdin's projections of the states", "program": "our DFT code", "known_error": "In our tests on 61 crystals, our DFT code and VASP agreed within 0.05 eV on a centre and 1 point on a share nine times in ten, but another choice of orbitals often changes a share by 10 to 60% of itself, and typically moves a centre by 0.1 eV, or by 0.3 for an early metal's d and 0.7 for a metal's p."}, "notes": ["Our DFT code projects the states on free atoms' orbitals, made orthogonal by Löwdin's method, and our own script averages over energy, so counts and shares are approximate.", "A shell's centre is the mean energy of the middle 80% of its filled states, over all its element's atoms, and its marks are the means around their 10% and 90% points. Its count includes its share of the bonds, so a formally empty shell has one too.", "What a shell has below the lowest energy that is counted, as in the 2s bands of N, O and F, is left out, so its count can be short.", "Energies are from the valence-band top, and states are counted down to −12 eV. A shell may have gaps between its marks, so its centre is a mean and needn't be a level. Weight in a distant band can pull a mark far out, and the centre too.", "The shares of the highest filled and the lowest empty state are means over any states that are degenerate with them. Those within 0.3 eV can differ, since a flatter band nearby can outweigh that state.", "The rest of the states lies in shells that aren't named, such as most elements' outer s, or in no orbital, as between the atoms. Most metals' empty p shells aren't projected on, so their neighbours' counts and shares take in part of that weight.", "The d shell of Tm is wide enough to take in part of the neighbours' states, so its weight in the filled states can be too high.", "The remaining notes are on the crystal's structure and ground state.", "Tm is calculated as trivalent, with its 4f electrons held in the core, so their moment and levels are left out. Its PAW file is pslibrary's, regenerated with an added f projector that was set by agreement with VASP.", "Tm's empty 4f level may really lie below the conduction band, and narrow the gap.", "The gap in r²SCAN is usually too narrow, unless a real 4f level lies inside it."], "structure": {"cell": {"a": 4.629, "b": 6.806, "c": 9.547, "beta": 97.4}, "sites": [["Na", "2e", 0.1234, 0.25, 0.3499], ["Tm", "2e", 0.1455, 0.25, 0.8215], ["S", "2e", 0.6367, 0.25, 0.0719], ["S", "2e", 0.6604, 0.25, 0.5938], ["O", "2e", 0.3153, 0.25, 0.0606], ["O", "2e", 0.3544, 0.25, 0.625], ["O", "2e", 0.6632, 0.25, 0.4423], ["O", "2e", 0.7056, 0.25, 0.9228], ["O", "4f", 0.1823, 0.5787, 0.3349], ["O", "4f", 0.24, 0.5749, 0.8527]], "relaxed_in": "r²SCAN", "starting_structure": "a calculated one from the Materials Project"}, "values": {"filled_shells": {"Tm 5d": {"electrons_per_atom": 1.2, "centre_eV": -4.2, "lower_mark_eV": -7.9, "upper_mark_eV": -1.0}, "S 3p": {"electrons_per_atom": 1.2, "centre_eV": -6.27, "lower_mark_eV": -7.0, "upper_mark_eV": -4.2}, "O 2p": {"electrons_per_atom": 4.9, "centre_eV": -2.95, "lower_mark_eV": -6.9, "upper_mark_eV": -0.5}}, "shares_within_0.3_eV_of_the_valence_band_top_percent": {"O 2p": 99, "the rest": 1}, "shares_within_0.3_eV_of_the_conduction_band_bottom_percent": {"Tm 5d": 74, "S 3p": 9, "O 2p": 7, "the rest": 10}, "shares_of_the_highest_filled_state_percent": {"O 2p": 99, "the rest": 1}, "shares_of_the_lowest_empty_state_percent": {"Tm 5d": 76, "S 3p": 10, "O 2p": 5, "the rest": 9}}, "ground_state": {"method": "r²SCAN", "program": "our DFT code", "energy_above_hull_meV_per_atom": 0, "magnetic_order_without_4f_moments": "none"}, "notes_on_the_results": {"notes": ["The remaining notes are on the crystal's structure and ground state.", "An estimate puts this formula's other structure higher. It rests on a stored DFT result in VASP's r²SCAN, shifted by a fit to the scale of our DFT code's r²SCAN. Only the shift depends on a structure that a learned potential relaxed."]}, "run_times": {"this_property": ["Our DFT code, r²SCAN single point with density of states (24 atoms, 72 k-points, 576-point k-mesh for the density of states): 32 s on 16 vCPUs (AMD EPYC)."]}}